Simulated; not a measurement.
{"formula": "VAuGa", "space_group": "P2_1/m", "property": "altermagnetism and spin splitting", "method": {"name": "r²SCAN", "program": "dft", "known_error": "Its classing of a given order agreed with a second analysis for all 137 antiferromagnets in our tests, so it is as sure as the calculated order and structure."}, "notes": ["The values leave out spin–orbit coupling.", "The remaining notes are on the crystal's structure and ground state.", "r²SCAN's large moments on V made several metals' volumes over 5% too large in our tests."], "caution": "The crystal's structure or ground state is in some doubt; see the notes after the results.", "values": {"is_altermagnet": false, "largest_spin_moment_within_a_sphere_μB": 1.59}, "structure": {"cell": {"a": 2.88, "b": 4.363, "c": 7.514, "beta": 96.64}, "sites": [["V", "2e", 0.1222, 0.25, 0.0912], ["Au", "2e", 0.7137, 0.25, 0.4124], ["Ga", "2e", 0.4022, 0.25, 0.7841]], "relaxed_in": "r²SCAN", "starting_structure": "a calculated one from the Alexandria database"}, "ground_state": {"method": "r²SCAN", "program": "dft", "energy_above_hull_meV_per_atom": 3, "magnetic_order": "antiferromagnetic"}, "notes_on_the_results": {"notes": ["In the calculated order, spins are opposed in all of the V–V pairs at 2.63 Å and in all at 2.88 Å. The real crystal's pattern can be another.", "It isn't an altermagnet, since a translation takes one spin's atoms to the other's, which makes the two spins' bands the same at every k-point. None of the orders that were searched is one.", "The remaining notes are on the crystal's structure and ground state.", "Only some starts reach its moments, and DFT often gives such a metal moments that the real one lacks, so this one's may not be real."]}}